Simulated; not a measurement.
{"formula": "In3SiF7", "space_group": "Cm", "property": "surface energy and band edges", "of": {"face": "(1 1 0)", "terminations": ["F, with In at 0.22 Å, F at 0.83 Å, SiF2 at 1.55 Å, F at 2.24 Å, In at 2.88 Å, F at 3.08 Å and F at 3.99 Å beneath it as cut", "In, with F at 0.28 Å beneath it as cut"]}, "method": {"name": "r²SCAN+rVV10 on a slab", "program": "dft"}, "notes": ["The slab's two sides differ, so its energy and stress are their means, and any pair of numbers is in the order of the terminations.", "The slab is bare and stoichiometric. A learned potential (PET-OMat) chose its cut.", "The remaining notes are on the crystal's structure and ground state.", "The gap of a halide in r²SCAN+rVV10 is typically 25 to 35% too narrow, by our tests."], "caution": "Some of these results are doubtful; see the notes after them.", "structure": {"cell": {"a": 7.763, "b": 7.684, "c": 6.874, "beta": 116.73}, "sites": [["In", "2a", 0, 0, 0], ["In", "4b", 0.0281, 0.2422, 0.5516], ["Si", "2a", 0.5291, 0, 0.1073], ["F", "2a", 0.0543, 0, 0.3566], ["F", "2a", 0.3946, 0, 0.2496], ["F", "2a", 0.6687, 0, 0.9796], ["F", "4b", 0.1719, 0.3427, 0.2835], ["F", "4b", 0.3864, 0.1563, 0.9444]], "relaxed_in": "r²SCAN+rVV10", "starting_structure": "a calculated one from the Alexandria database", "slab": {"atoms": 44, "thickness_A": 20.6, "surface_cell": {"a": 5.46, "b": 6.87, "gamma": 108.6}}}, "values": {"mean_surface_energy_J_per_m2": null, "ionisation_energy_eV": null, "electron_affinity_eV": null}, "ground_state": {"method": "r²SCAN+rVV10", "program": "dft", "energy_above_hull_meV_per_atom": 32, "magnetic_order": "none"}, "notes_on_the_results": {"notes": ["As cut, the slab has an electric field inside, from a polar cut or from charge that passes between its sides, and it wasn't relaxed. Another termination of this face needn't have one. Such a field tilts a slab's levels, and makes its energy depend on its thickness. So its figures are unreliable, and none is given as a value.", "The cut breaks 8.4 In–F (2.36 to 2.62 Å) bonds per nm², besides 2.8 In–F (2.76 Å) contacts, for the two new faces together."], "on_the_method": {"known_error": "None applies, since it gives no value."}}, "run_times": {"this_property": ["The learned potential PET-OMat, first guess at the structure, which DFT may not use (11 atoms): 10 s on 4 vCPUs (AMD EPYC).", "The learned potential PET-OMat, screening and relaxations of candidate slabs, 5 runs (at most 128 atoms): from 1.7 min (1 face) to 8.2 min (12 faces) on 16 vCPUs (AMD EPYC), summing to 17 min.", "r²SCAN+rVV10 single point, 18 runs: from 7 s (22 atoms, 30 k-points) to 4.3 min (55 atoms, 80 k-points, cell with vacuum) on 16 vCPUs (AMD EPYC), summing to 15 min.", "r²SCAN+rVV10 single point, 6 runs: from 10 s (11 atoms, 60 k-points) to 25 s (22 atoms, 40 k-points) on 4 vCPUs (AMD EPYC), summing to 82 s.", "r²SCAN+rVV10 relaxation in a fixed cell, 2 runs (6 k-points, cell with vacuum, 14 steps): 51 s (44 atoms) and 1.7 min (66 atoms) on 16 vCPUs (AMD EPYC).", "r²SCAN+rVV10 single point with band energies (66 atoms, 8 k-points, bands at 22 k-points, cell with vacuum): 76 s on 16 vCPUs (AMD EPYC).", "r²SCAN+rVV10 single point with band energies, 2 runs (11 atoms, 45 k-points, bands at 1 k-point): 6 to 7 s each on 4 vCPUs (AMD EPYC).", "HSE06 single point with band energies (11 atoms, 45 k-points, bands at 6 k-points): 23 s on 16 vCPUs (AMD EPYC).", "Together these used 9.9 vCPU-hours.", "These runs were for 10 cuts of its faces together."]}}